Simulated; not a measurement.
{"formula": "FeCo3Ir", "space_group": "C2/m", "property": "magnetic ground state among collinear orders", "method": {"name": "r²SCAN", "program": "dft", "known_error": "On metals of V to Ni other than oxides and halides in our tests, it told rightly whether a magnet has a net moment or is an antiferromagnet in 82 of 96, made strong magnets' net moments 14% too large on average, and gave moments to 13 of 22 that have no magnetic order. Its competing phases and elements may have used any of our builds. Put on one zero, their energies agreed within 0.13 meV per atom in nine of ten, but about one magnetic run in fifty ended in another state."}, "notes": ["The moments are spins alone, and a site's is that within a sphere whose radius is about 0.4 of its atom's shortest bond.", "A label such as Co1 counts that element's sites, in the structure's order.", "The values with spin–orbit coupling rest on a further run, with no atom moved and the spins started along c. All the others leave it out.", "Moments that are too large can reverse the polarisation's sign, as they do in iron.", "r²SCAN puts the magnetic metals Cr, Fe and Co too low in energy beside many of their compounds, so one that has been made can seem unstable, most of all where that element is among its competing phases.", "In our tests r²SCAN made most magnetic metals' net moments too large, a few by over half. A weak moment can be several times too large, and even a large one may not be real.", "The magnetic orders were compared without spin–orbit coupling, which is strong on Ir, and can change which is lowest."], "caution": "Some of these results are doubtful; see the notes after them.", "values": {"magnetic_order": "ferromagnetic", "kind_of_order_is_decided_in_this_method": true, "net_moment_μB_per_formula_unit": 9.49, "magnetisation_T": 1.85, "site_moments_μB": {"Fe": 3.02, "Co1": 2.02, "Co2": 2.02, "Co3": 2.03, "Ir": 0.82}, "spin_polarisation_at_fermi_level_percent": -56, "with_spin_orbit": {"sizes_of_spin_moments_μB": {"Fe": 3.01, "Co": 2.02, "Ir": 0.79}, "net_spin_moment_μB_per_formula_unit": 9.43}, "without_it_on_the_same_k_points": {"sizes_of_spin_moments_μB": {"Fe": 3.02, "Co": 2.03, "Ir": 0.83}, "net_spin_moment_μB_per_formula_unit": 9.5}, "list_of_orders": [{"order": "parallel spins", "energy_meV_per_magnetic_atom": 0}, {"order": "spins opposed in none of the Co3–Co3 pairs at 2.47 Å, none of the Co2–Fe pairs at 2.54 Å, none of the Co1–Co3 pairs at 2.55 Å, all of the Co2–Co2 pairs at 2.55 Å and none of the Co1–Fe pairs at 2.59 Å", "energy_meV_per_magnetic_atom": 100}, {"order": "spins opposed in none of the Co3–Co3 pairs at 2.47 Å, none of the Co2–Fe pairs at 2.54 Å, 1/3 of the Co1–Co3 pairs at 2.55 Å, all of the Co2–Co2 pairs at 2.55 Å and none of the Co1–Fe pairs at 2.59 Å", "energy_meV_per_magnetic_atom": 109}, {"order": "spins opposed in all of the Co3–Co3 pairs at 2.47 Å, none of the Co2–Fe pairs at 2.54 Å, none of the Co1–Co3 pairs at 2.55 Å, none of the Co2–Co2 pairs at 2.55 Å and none of the Co1–Fe pairs at 2.59 Å", "energy_meV_per_magnetic_atom": 123}, {"order": "Co opposed to Fe (spins opposed in none of the Co3–Co3 pairs at 2.47 Å, all of the Co2–Fe pairs at 2.54 Å, none of the Co1–Co3 pairs at 2.55 Å, none of the Co2–Co2 pairs at 2.55 Å and all of the Co1–Fe pairs at 2.59 Å)", "energy_meV_per_magnetic_atom": 152}]}, "structure": {"cell": {"a": 8.066, "b": 3.641, "c": 8.159, "beta": 89.17}, "sites": [["Fe", "4i", 0.0454, 0, 0.349], ["Co", "4i", 0.1461, 0, 0.0464], ["Co", "4i", 0.3493, 0, 0.4497], ["Co", "4i", 0.4457, 0, 0.1423], ["Ir", "4i", 0.2545, 0, 0.752]], "relaxed_in": "r²SCAN", "starting_structure": "a calculated one from the Alexandria database"}, "ground_state": {"method": "r²SCAN", "program": "dft", "energy_above_hull_meV_per_atom": 93}, "notes_on_the_results": {"notes": ["By their coarse meshes of k-points, the list's energies can be several meV off.", "The polarisation is averaged over about 0.1 eV, and is negative since it favours the minority spin.", "This is the lowest state found from 43 collinear starts. The list's distances and energies, per Fe or Co atom, are from rougher runs with fewer k-points, on the structure relaxed from parallel spins. One opposed order ends in a cell of another shape, which differs from this one by a strain of up to 25%, and lies 14.6 meV per Fe or Co atom above this state. That isn't a coupling of the spins. The list leaves out further states, from +116 up."]}}